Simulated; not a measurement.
{"formula": "Li2CdI4", "space_group": "I-4", "property": "Bader charges", "method": {"name": "r²SCAN+rVV10, with Bader's analysis of the density", "program": "our DFT code", "known_error": "In our tests on over 100 crystals, our DFT code's and VASP's mean charges of an element differed by 0.01 e in the median, and by about 0.3 e at most, in perchlorates, where our DFT code's match a calculation with all the electrons."}, "notes": ["A Bader charge is not an oxidation state: in a salt it's usually smaller, and in an alloy it also counts how the atoms share the space.", "Our own script averages the atoms' charges, and gives any maximum of the density on a bond between two like atoms of a non-metal or metalloid to those atoms.", "The values leave out spin–orbit coupling.", "The remaining notes are on the crystal's structure and ground state.", "The gap of a halide in r²SCAN+rVV10 is typically 25 to 35% too narrow, by our tests.", "With spin–orbit coupling a gap in r²SCAN+rVV10 is usually too narrow, so it needn't be nearer the real one than the gap without."], "structure": {"cell": {"a": 6.277, "c": 12.663}, "sites": [["Li", "2a", 0, 0, 0], ["Li", "2c", 0, 0.5, 0.25], ["Cd", "2b", 0, 0, 0.5], ["I", "8g", 0.2365, 0.2555, 0.8683]], "relaxed_in": "r²SCAN+rVV10", "starting_structure": "a calculated one from the Open Quantum Materials Database"}, "values": {"mean_charges_e": {"Li": 0.89, "Cd": 0.83, "I": -0.65}, "mean_basin_volumes_Å3": {"Li": 4.1, "Cd": 23.0, "I": 54.4}}, "ground_state": {"method": "r²SCAN+rVV10", "program": "our DFT code", "energy_above_hull_meV_per_atom": 18, "magnetic_order": "none"}, "run_times": {"this_property": ["Our DFT code, r²SCAN+rVV10 single point with Bader charges (7 atoms, 144 k-points): 28 s on 4 vCPUs (Intel Xeon)."]}}